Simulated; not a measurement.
{"material": "amorphous Ge₃₉Sb₃₁Te₃₀", "family": "selector and phase-change alloys", "design": {"base": "Ge", "second": "Te", "second_percent": 30, "third": "Sb", "third_percent": 31, "fourth": null, "fourth_percent": 0}, "nominal_atomic_percent": {"Ge": 39.0, "Sb": 31.0, "Te": 30.0}, "method": "One cell of this glass, which learned potentials quenched from the melt and DFT then relaxed. One cell's values scatter about the glass's. The melts were cooled under a load, which was chosen to bring six trial glasses near their measured densities. So fast a quench leaves more disorder than a real glass has, and the composition may really crystallise or unmix. VASP then calculated the cells in r²SCAN+rVV10 at one k-point, without spin. A cell counts as relaxed if no force is over 0.15 eV/Å. A learned potential proposes how the ions follow a strain or a field, and directions in which it slides are pinned. That can leave one cell's modulus a fifth too high. The moduli are Voigt's averages, an upper bound. Neighbours are counted within 0.4 Å of the sum of their covalent radii but not across four-membered rings, and their means are over the atoms. The mean bond length averages each kind of bond's median. The formation energy is from the elements' crystals and molecules, whose runs had their own cutoff and k-meshes, with no correction. The electrons' responses are plain r²SCAN's. The spectrum is of independent electrons on a finer mesh, with the empty bands raised by HSE06's shift. Tauc's line is fitted where α is 100,000 to 400,000 per cm. The index is at 1550 nm, from that spectrum alone. The index leaves out the defects' absorption, below the Tauc gap or under 0.25 eV in r²SCAN. A nearly gapless cell's index can be a fifth from the others'.", "check_against_measurements": {"summary": "Against measurements on chalcogenide films and glasses, this method's mean error, and its root-mean-square error in a change, were: density 3% low and 4% (32 cases, and 1 with no value); Young's modulus 14% low and 20% (32 cases); index 7% high and 11% (18 cases); dielectric constant κ 4% high and 24% (8 cases, and 2 with no value); Tauc gap 22% low and 29% (27 cases). Over amorphous materials of all sorts, they were 1% high and 2% for 50 bond lengths, and 1% high and 13% for 53 coordination numbers. Between like materials the Tauc gap did no better than predicting no change. There were too few cases to judge dielectric constant κ. No formation energy or thermal conductivity was compared.", "properties": {"density": {"bar": "met", "least_change_taken_as_resolved": "10%"}, "Young's modulus": {"bar": "missed, with an error in a change of 20%, against a bar of 13% and 44% for predicting no change", "least_change_taken_as_resolved": "22%"}, "refractive index": {"bar": "missed, with an error in a change of 11%, against a bar of 3.5% and 22% for predicting no change", "least_change_taken_as_resolved": "13%"}, "mean bond length": {"bar": "missed, with an error in a change of 2.7% among films, against a bar of 2% and 22% for predicting no change", "least_change_taken_as_resolved": "4%"}, "mean coordination number": {"bar": "missed, with an error in a change of 13% (15% among films), against a bar of 10% and 69% for predicting no change", "least_change_taken_as_resolved": "17%"}}, "failed": {"Tauc gap, between like materials": "an error in a change of 29%, against a bar of 9% and 24% for predicting no change"}}, "atoms_in_the_cell": {"Ge": 40, "Sb": 32, "Te": 31}, "density_g_per_cm3": 5.715, "youngs_modulus_gpa": 34.143, "mean_coordination": 3.262, "mean_bond_length_angstrom": 2.734, "formation_energy_ev_per_atom": 0.114, "refractive_index": 5.389, "bulk_modulus_gpa": 24.684, "shear_modulus_gpa": 13.448, "hse06_gap_between_levels_at_gamma_ev": 0.394, "failures": ["It gave no response to a field. Its gap in r²SCAN is under 0.25 eV, which is too narrow for a finite field."], "structure_from_the_learned_potential": {"cubic_cell_side_angstrom": 14.587, "positions_angstrom": {"Ge": [[4.296, 9.638, 6.822], [4.202, 9.276, 9.236], [11.256, 11.503, 13.236], [3.049, 0.223, 8.99], [7.328, 13.298, 12.823], [5.954, 11.41, 6.276], [4.971, 10.241, 0.482], [12.777, 1.014, 10.757], [7.073, 10.573, 4.155], [6.773, 1.981, 11.182], [4.649, 2.16, 7.41], [6.31, 1.905, 2.895], [10.951, 7.72, 14.261], [3.146, 12.016, 12.222], [5.108, 6.831, 1.292], [7.762, 1.691, 4.828], [13.143, 9.937, 8.654], [7.174, 9.589, 14.04], [12.483, 5.046, 4.161], [14.136, 2.577, 12.156], [4.659, 6.874, 9.264], [14.148, 12.27, 8.613], [13.143, 3.835, 14.092], [0.239, 5.482, 0.638], [3.525, 8.305, 0.125], [6.216, 10.129, 10.293], [3.521, 12.156, 0.025], [2.79, 7.743, 12.427], [5.031, 9.908, 2.945], [5.553, 5.121, 4.372], [12.411, 1.38, 8.246], [4.576, 7.383, 3.702], [5.552, 14.172, 2.989], [2.11, 14.065, 11.253], [5.524, 12.048, 11.654], [8.578, 8.885, 3.064], [4.205, 14.33, 0.922], [5.254, 4.511, 6.754], [13.172, 8.876, 2.996], [9.832, 9.41, 10.631]], "Sb": [[9.739, 0.596, 1.088], [8.449, 14.442, 10.621], [7.77, 7.431, 0.908], [6.236, 8.07, 5.872], [1.384, 12.196, 1.624], [12.239, 8.175, 10.61], [12.125, 13.015, 2.688], [4.686, 13.709, 5.541], [7.616, 11.475, 8.417], [13.027, 13.836, 6.736], [13.184, 3.34, 6.452], [7.332, 8.183, 11.706], [4.061, 3.314, 3.083], [10.573, 3.644, 10.375], [4.843, 6.165, 11.794], [5.989, 0.875, 13.685], [11.561, 10.108, 6.411], [9.546, 14.502, 3.962], [3.184, 11.59, 3.82], [6.825, 0.641, 7.02], [13.953, 5.446, 8.289], [0.916, 4.25, 10.551], [1.958, 7.24, 4.257], [1.869, 9.824, 5.696], [2.101, 9.848, 10.801], [7.712, 12.728, 2.666], [7.666, 2.566, 0.7], [8.814, 11.755, 14.492], [6.921, 6.203, 8.017], [1.733, 0.595, 1.666], [8.075, 5.043, 3.365], [1.37, 2.788, 5.917]], "Te": [[0.873, 1.796, 8.709], [4.531, 2.751, 10.045], [9.772, 1.777, 8.193], [13.213, 7.452, 5.3], [1.314, 0.194, 4.667], [11.494, 5.388, 12.72], [0.381, 4.235, 3.314], [10.585, 0.998, 12.278], [0.448, 6.558, 12.498], [9.269, 9.02, 8.056], [0.649, 8.385, 8.291], [11.165, 5.921, 8.508], [1.751, 1.38, 13.084], [2.078, 12.329, 8.058], [14.12, 13.228, 11.109], [9.453, 7.104, 4.702], [1.385, 8.504, 1.724], [5.599, 13.493, 9.491], [13.402, 1.065, 3.202], [4.38, 4.431, 0.525], [12.919, 9.417, 13.207], [9.253, 3.655, 5.521], [12.468, 6.531, 1.533], [10.757, 11.959, 10.65], [12.978, 13.121, 14.495], [10.764, 9.987, 2.125], [13.799, 11.407, 4.452], [7.953, 4.33, 11.234], [11.544, 2.748, 1.473], [3.005, 5.746, 7.494], [10.492, 12.721, 7.093]]}}, "structure_relaxed_by_dft": {"cubic_cell_side_angstrom": 14.621, "positions_angstrom": {"Ge": [[4.315, 9.752, 6.926], [4.304, 9.329, 9.328], [11.324, 11.287, 13.52], [2.986, 0.162, 8.945], [7.306, 13.356, 12.954], [5.986, 11.491, 6.316], [4.892, 10.24, 0.6], [12.833, 1.122, 10.748], [6.991, 10.354, 4.298], [6.952, 1.988, 10.955], [4.755, 2.129, 7.792], [6.386, 1.837, 2.826], [11.194, 7.91, 13.929], [3.181, 12.045, 12.25], [5.188, 6.786, 1.436], [7.801, 1.663, 4.816], [13.215, 10.082, 8.535], [7.076, 9.607, 14.231], [12.538, 4.965, 4.097], [14.149, 2.649, 12.212], [4.789, 6.907, 9.355], [14.162, 12.404, 8.639], [13.128, 3.898, 14.15], [0.123, 5.619, 0.711], [3.564, 8.232, 0.227], [6.305, 10.254, 10.363], [3.489, 12.153, 0.031], [2.872, 7.832, 12.513], [4.893, 9.928, 3.04], [5.481, 4.844, 4.428], [12.42, 1.371, 8.169], [4.62, 7.13, 3.901], [5.587, 14.141, 2.901], [2.116, 14.123, 11.28], [5.548, 12.181, 11.68], [8.587, 8.786, 3.097], [4.249, 14.361, 0.793], [5.154, 4.419, 6.833], [13.084, 8.88, 2.867], [9.88, 9.479, 10.795]], "Sb": [[9.667, 0.647, 0.889], [8.798, 14.164, 10.796], [7.819, 7.36, 0.912], [6.135, 8.061, 5.966], [1.336, 12.305, 1.606], [12.388, 8.361, 10.491], [12.179, 13.138, 2.873], [4.725, 13.791, 5.518], [7.692, 11.571, 8.439], [13.123, 13.871, 6.637], [13.189, 3.363, 6.378], [7.334, 8.294, 11.882], [4.033, 3.071, 3.069], [10.704, 3.752, 10.238], [4.951, 6.279, 11.941], [5.939, 0.963, 13.581], [11.575, 10.121, 6.338], [9.49, 14.375, 3.687], [3.162, 11.742, 3.816], [6.881, 0.572, 7.041], [13.85, 5.491, 8.238], [0.842, 4.305, 10.541], [1.951, 7.063, 4.332], [1.93, 9.733, 5.61], [2.168, 9.926, 10.857], [7.586, 12.465, 2.692], [7.609, 2.633, 0.597], [8.692, 11.769, 0.037], [6.97, 6.076, 7.98], [1.798, 0.647, 1.561], [8.05, 4.935, 3.44], [1.392, 2.821, 5.905]], "Te": [[0.841, 1.843, 8.647], [4.581, 2.966, 10.309], [9.736, 1.728, 8.279], [13.245, 7.373, 5.135], [1.295, 0.27, 4.653], [11.54, 5.481, 12.675], [0.422, 4.217, 3.212], [10.658, 1.075, 12.311], [0.561, 6.567, 12.564], [9.228, 9.116, 8.182], [0.678, 8.609, 8.025], [11.032, 5.967, 8.369], [1.761, 1.426, 13.124], [2.075, 12.335, 8.098], [14.135, 13.374, 11.157], [9.408, 7.007, 4.765], [1.42, 8.354, 1.788], [5.484, 13.601, 9.475], [13.455, 1.15, 3.108], [4.252, 4.461, 0.612], [13.354, 9.539, 13.005], [9.339, 3.575, 5.617], [12.272, 6.66, 1.41], [10.885, 12.033, 10.892], [12.81, 13.245, 0.039], [10.675, 10.198, 2.385], [13.919, 11.269, 4.652], [8.07, 4.388, 11.067], [11.479, 2.776, 1.473], [3.008, 5.786, 7.659], [10.557, 12.761, 6.852]]}}, "run_times": ["melt and quench on a learned NEP in LAMMPS, and an anneal on PET-MAD-S 1.6, 6 runs (97 to 103 atoms): 909 to 1,128 s each on 4 vCPUs (AMD EPYC).", "r²SCAN+rVV10 relaxation in VASP, 6 runs (97 to 103 atoms): 392 to 1,558 s each on 16 vCPUs (AMD EPYC, Intel Xeon).", "r²SCAN response to a field in VASP, with no result, 3 runs: 75 to 131 s each on 16 vCPUs (AMD EPYC).", "r²SCAN+rVV10 elastic constants in VASP, 6 runs (97 to 103 atoms): 626 to 1,663 s each on 16 vCPUs (AMD EPYC, Intel Xeon).", "HSE06 levels in VASP, 4 runs (97 to 103 atoms): 142 to 355 s each on 16 vCPUs (AMD EPYC, Intel Xeon).", "r²SCAN optical spectrum in VASP, 4 runs (97 to 103 atoms): 380 to 627 s each on 16 vCPUs (AMD EPYC, Intel Xeon).", "r²SCAN response to a field in VASP (97 atoms): 4,604 s on 16 vCPUs (Intel Xeon).", "r²SCAN+rVV10 force constants in VASP (97 atoms): 760 s on 16 vCPUs (AMD EPYC)."]}